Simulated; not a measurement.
{"formula": "C10H12Cl2CuN4O2", "space_group": "P-1", "property": "electric field gradients and quadrupole couplings", "method": {"name": "r²SCAN+rVV10", "program": "dft", "known_error": "In our tests on 74 crystals, none a known magnet or with a U, 83 quadrupole couplings lay typically 10% from the measured ones, but small ones can be far off, and in four salts with nearly degenerate d orbitals Fe's Mössbauer splittings were mostly 1.6 to 3 times too large."}, "notes": ["The gradients are for atoms at rest. Vzz is the tensor's principal value of largest size. A coupling is the size of eQVzz/h, for the isotope's tabulated quadrupole moment Q (Stone, IAEA, INDC(NDS)-0833, 2021). A site's number counts its element's sites in the structure's order.", "The gradients are those of the magnetic state, whose order, uneven filling of the orbitals or slight distortion can give a site a gradient or an asymmetry that the structure's symmetry forbids. Where it makes a site's atoms differ, the largest is given. An NQR line leaves out the hyperfine field of that order, which would split it.", "Our tests had no ²H, and no ¹⁴N in a molecule. Where water or a CH₃, NH₃ or NH₄ group turns, a measured coupling is an average, and can be far smaller.", "The remaining notes are on the crystal's structure and ground state.", "r²SCAN binds monovalent Cu in oxides too weakly against divalent Cu and the metal, by about 0.1 eV for each Cu atom in our test against measurement. So it makes Cu₂O unstable against CuO and Cu, though the real one is stable. r²SCAN binds monovalent Cu in halides too weakly against divalent Cu and the metal, by 0.3 to 0.5 eV for each Cu atom in our tests against measurement. So it makes the real CuCl, CuBr and CuI unstable, and halides with less Cu too stable.", "Without a U, the gap in r²SCAN+rVV10 of a compound with moments on an open d shell can be several times too narrow.", "r²SCAN+rVV10 can choose the wrong magnetic order, or give one to a crystal that really has none."], "caution": "Some of these results are doubtful; see the notes after them.", "structure": {"cell": {"a": 7.881, "b": 8.044, "c": 11.317, "alpha": 73.57, "beta": 74.69, "gamma": 72.18}, "sites": [["Cu", "2i", 0.171, 0.2886, 0.2651], ["C", "2i", 0.0847, 0.1605, 0.697], ["C", "2i", 0.1353, 0.2335, 0.7762], ["C", "2i", 0.2011, 0.3496, 0.5227], ["C", "2i", 0.2219, 0.3716, 0.7231], ["C", "2i", 0.2592, 0.4301, 0.5938], ["C", "2i", 0.2606, 0.5554, 0.0301], ["C", "2i", 0.3116, 0.5881, 0.2127], ["C", "2i", 0.3173, 0.7093, 0.9626], ["C", "2i", 0.3717, 0.7419, 0.1519], ["C", "2i", 0.3745, 0.8031, 0.0238], ["O", "2i", 0.0198, 0.1445, 0.3908], ["O", "2i", 0.3401, 0.8032, 0.5664], ["N", "2i", 0.1152, 0.219, 0.5729], ["N", "2i", 0.221, 0.4057, 0.3905], ["N", "2i", 0.2584, 0.495, 0.1526], ["N", "2i", 0.2978, 0.5323, 0.3414], ["H", "2i", 0.0395, 0.1538, 0.4724], ["H", "2i", 0.0162, 0.0529, 0.7341], ["H", "2i", 0.1134, 0.8282, 0.6042], ["H", "2i", 0.1064, 0.1837, 0.8771], ["H", "2i", 0.213, 0.4786, -0.0129], ["H", "2i", 0.2612, 0.4336, 0.7818], ["H", "2i", 0.3275, 0.5363, 0.5497], ["H", "2i", 0.3154, 0.7549, 0.8633], ["H", "2i", 0.366, 0.8743, 0.4809], ["H", "2i", 0.3964, 0.8489, 0.6139], ["H", "2i", 0.4084, 0.8129, 0.2061], ["H", "2i", 0.4191, 0.9225, -0.0283], ["Cl", "2i", 0.0938, 0.2157, 0.1105], ["Cl", "2i", 0.4528, 0.0521, 0.3006]], "relaxed_in": "r²SCAN+rVV10", "starting_structure": "a measured one from the Crystallography Open Database"}, "values": {"sites": {"Cu": {"Vzz_1e21_V_per_m2": -12.7, "asymmetry": 0.25, "Vzz_axis": "at 83° to its shortest bond (to O)", "isotope": "63Cu", "quadrupole_coupling_size_MHz": 67.6, "highest_NQR_line_MHz": 34.2}, "C1": {"Vzz_1e21_V_per_m2": 3.39, "asymmetry": 0.8}, "C2": {"Vzz_1e21_V_per_m2": 3.58, "asymmetry": 0.03}, "C3": {"Vzz_1e21_V_per_m2": -2.06, "asymmetry": 0.3}, "C4": {"Vzz_1e21_V_per_m2": 3.75, "asymmetry": 0.08}, "C5": {"Vzz_1e21_V_per_m2": 3.53, "asymmetry": 0.35}, "C6": {"Vzz_1e21_V_per_m2": 3.56, "asymmetry": 0.88}, "C7": {"Vzz_1e21_V_per_m2": -2.19, "asymmetry": 0.28}, "C8": {"Vzz_1e21_V_per_m2": 3.6, "asymmetry": 0.15}, "C9": {"Vzz_1e21_V_per_m2": 3.65, "asymmetry": 0.27}, "C10": {"Vzz_1e21_V_per_m2": 4.12, "asymmetry": 0.07}, "O1": {"Vzz_1e21_V_per_m2": -11.2, "asymmetry": 0.64, "isotope": "17O", "quadrupole_coupling_size_MHz": 6.91, "highest_NQR_line_MHz": 1.94}, "O2": {"Vzz_1e21_V_per_m2": -13.7, "asymmetry": 0.78, "isotope": "17O", "quadrupole_coupling_size_MHz": 8.45, "highest_NQR_line_MHz": 2.32}, "N1": {"Vzz_1e21_V_per_m2": -8.65, "asymmetry": 0.24, "isotope": "14N", "quadrupole_coupling_size_MHz": 4.27, "highest_NQR_line_MHz": 3.46}, "N2": {"Vzz_1e21_V_per_m2": -7.06, "asymmetry": 0.23, "isotope": "14N", "quadrupole_coupling_size_MHz": 3.49, "highest_NQR_line_MHz": 2.82}, "N3": {"Vzz_1e21_V_per_m2": -5.26, "asymmetry": 0.09, "isotope": "14N", "quadrupole_coupling_size_MHz": 2.6, "highest_NQR_line_MHz": 2.01}, "N4": {"Vzz_1e21_V_per_m2": -11.1, "asymmetry": 0.25, "isotope": "14N", "quadrupole_coupling_size_MHz": 5.5, "highest_NQR_line_MHz": 4.46}, "H1": {"Vzz_1e21_V_per_m2": 2.58, "asymmetry": 0.13, "isotope": "2H", "quadrupole_coupling_size_MHz": 0.178, "highest_NQR_line_MHz": 0.14}, "H2": {"Vzz_1e21_V_per_m2": 2.65, "asymmetry": 0.06, "isotope": "2H", "quadrupole_coupling_size_MHz": 0.183, "highest_NQR_line_MHz": 0.14}, "H3": {"Vzz_1e21_V_per_m2": 2.88, "asymmetry": 0.12, "isotope": "2H", "quadrupole_coupling_size_MHz": 0.199, "highest_NQR_line_MHz": 0.155}, "H4": {"Vzz_1e21_V_per_m2": 2.79, "asymmetry": 0.04, "isotope": "2H", "quadrupole_coupling_size_MHz": 0.192, "highest_NQR_line_MHz": 0.146}, "H5": {"Vzz_1e21_V_per_m2": 2.76, "asymmetry": 0.06, "isotope": "2H", "quadrupole_coupling_size_MHz": 0.191, "highest_NQR_line_MHz": 0.146}, "H6": {"Vzz_1e21_V_per_m2": 2.88, "asymmetry": 0.04, "isotope": "2H", "quadrupole_coupling_size_MHz": 0.199, "highest_NQR_line_MHz": 0.151}, "H7": {"Vzz_1e21_V_per_m2": 2.75, "asymmetry": 0.03, "isotope": "2H", "quadrupole_coupling_size_MHz": 0.19, "highest_NQR_line_MHz": 0.144}, "H8": {"Vzz_1e21_V_per_m2": 2.85, "asymmetry": 0.05, "isotope": "2H", "quadrupole_coupling_size_MHz": 0.197, "highest_NQR_line_MHz": 0.15}, "H9": {"Vzz_1e21_V_per_m2": 3.64, "asymmetry": 0.12, "isotope": "2H", "quadrupole_coupling_size_MHz": 0.252, "highest_NQR_line_MHz": 0.196}, "H10": {"Vzz_1e21_V_per_m2": 3.57, "asymmetry": 0.12, "isotope": "2H", "quadrupole_coupling_size_MHz": 0.247, "highest_NQR_line_MHz": 0.193}, "H11": {"Vzz_1e21_V_per_m2": 2.67, "asymmetry": 0.05, "isotope": "2H", "quadrupole_coupling_size_MHz": 0.185, "highest_NQR_line_MHz": 0.141}, "H12": {"Vzz_1e21_V_per_m2": 2.86, "asymmetry": 0.04, "isotope": "2H", "quadrupole_coupling_size_MHz": 0.198, "highest_NQR_line_MHz": 0.15}, "Cl1": {"Vzz_1e21_V_per_m2": 13.5, "asymmetry": 0.14, "isotope": "35Cl", "quadrupole_coupling_size_MHz": 26.7, "highest_NQR_line_MHz": 13.4}, "Cl2": {"Vzz_1e21_V_per_m2": 4.57, "asymmetry": 0.31, "isotope": "35Cl", "quadrupole_coupling_size_MHz": 9.03, "highest_NQR_line_MHz": 4.59}}}, "ground_state": {"method": "r²SCAN+rVV10", "program": "dft", "energy_above_hull_meV_per_atom": 263, "magnetic_order": "antiferromagnetic", "kind_of_order_is_decided_in_this_method": false}, "notes_on_the_results": {"notes": ["By Löwdin's projections, Cu's d orbitals hold 9.32 electrons, and dxy + dx²−y² − (dxz + dyz)/2 − dz² is −0.52, with z along the axis of Vzz. These counts move charge from anions to cations, so they compare only between sites with like neighbours, and to about 0.03 electron. A positive imbalance makes Vzz more positive, but uneven p orbitals, which aren't counted, often outweigh it.", "Where the asymmetry is near 1, Vzz's sign and axis say little.", "The remaining notes are on the crystal's structure and ground state.", "Its volume ends 6% smaller than in the measured structure from which it began. The calculation leaves out thermal and zero-point expansion.", "The magnetic order is undecided, since the lowest states are too close to rank with confidence."]}, "run_times": {"this_property": ["r²SCAN+rVV10 single point with electric field gradients (62 atoms, 75 k-points, spin-polarised): 5.2 min on 16 vCPUs (Intel Xeon).", "r²SCAN+rVV10 single point (62 atoms, 75 k-points, spin-polarised): 5.6 min on 16 vCPUs (Intel Xeon).", "Together these used 2.9 vCPU-hours."]}}